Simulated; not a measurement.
{"formula": "Mg4Pt7Si6", "space_group": "Im-3m", "property": "optical response and colour of a metal", "method": {"name": "r²SCAN", "program": "dft", "known_error": "In our tests on 21 metals, its reflectance near 633 nm missed the measured one by 4 percentage points in the median, but by 19 to 28 in copper, TiN and AuAl₂, and in an earlier test by 38 in VN."}, "notes": ["The spectrum is that of independent particles, without local fields or spin–orbit coupling. The free electrons' damping isn't calculated, but taken as 0.1 eV. The transitions between bands are smeared by 0.1 eV, and their lifetimes, which would smooth peaks and dips, are left out.", "A reflectance is a flat surface's at normal incidence, and the colour is that of its mirror reflection in daylight. They and ε are means over polarisations. The film is free-standing and has that mean ε, and the sunlight is AM1.5G. The sphere is far smaller than the wavelength, and a value for a range is a mean over photon energy."], "caution": "Some of these results are doubtful; see the notes after them.", "values": {"unscreened_plasma_energy_of_free_electrons_eV": null, "lowest_plasmon_eV": null, "interband_onset_eV": null, "reflectance_percent": {"450 nm": 53, "550 nm": 52, "633 nm": 55, "650 nm": 56}, "permittivity_at_633_nm": {"ε1": 8.5, "ε2": 28}, "interband_ε2": {"0.5 eV": 16, "0.75 eV": 12, "1 eV": 11, "1.25 eV": 15, "1.5 eV": 21, "2 eV": 26, "3 eV": 19, "5 eV": 9.4}, "colour_CIELAB": {"L*": 78, "a*": 1, "b*": 0, "C*": 1}, "sunlight_absorbed_by_an_opaque_piece_percent": 48, "daylight_through_a_10_nm_film_percent": 18, "absorption_of_a_small_sphere_in_water_um2_per_um3": {"400 to 700 nm": 10, "700 to 1350 nm": 2.1}, "mean_interband_ε2_from_800_to_2500_nm": 15}, "structure": {"cell": {"a": 8.046}, "sites": [["Mg", "8c", 0.25, 0.25, 0.25], ["Pt", "2a", 0, 0, 0], ["Pt", "12d", 0.25, 0, 0.5], ["Si", "12e", 0.3192, 0, 0]], "relaxed_in": "r²SCAN", "starting_structure": "a guess, made by putting other elements into another crystal's structure, and relaxing or resizing it with learned potentials"}, "ground_state": {"method": "r²SCAN", "program": "dft", "energy_above_hull_meV_per_atom": 0, "magnetic_order": "none"}, "notes_on_the_results": {"notes": ["In this method it is a semimetal, whose few free carriers depend on how the Fermi level is smeared. Their plasma energy comes out about 1.5 eV, which is too rough to count as a value, and the plasmon gets none either.", "Up to 8 eV, the mean ε₂ of the transitions between bands has a local peak of 34 at 1.8 eV. It is already over 1 at 0.3 eV, the lowest energy that is looked at, so no onset is given.", "The absorption of a small sphere of it in water has no strong, clear peak between 0.5 and 5 eV, but rises to 45 μm² per μm³ by 5 eV. The sphere's plasmon needs ε₁ near −3.5 and a small ε₂.", "The remaining notes are on the crystal's structure and ground state.", "Spin–orbit coupling takes the ground state's density of states at the Fermi level from 0.13 to 0.18 per eV per atom."]}, "run_times": {"this_property": ["r²SCAN single point with independent-particle optics (17 atoms, 7×7×7 k-mesh, 209 bands, k·p interpolation between the k-points): 67 s on 4 vCPUs (AMD EPYC)."]}}